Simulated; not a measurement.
{"formula": "PdAg12Au3", "space_group": "P4/mmm", "property": "Bader charges", "method": {"name": "r²SCAN, with Bader's analysis of the density", "program": "our DFT code", "known_error": "In our tests on over 100 crystals, our DFT code's and VASP's mean charges of an element differed by 0.01 e in the median, and by about 0.3 e at most, in perchlorates, where our DFT code's match a calculation with all the electrons."}, "notes": ["Sites are numbered by element in the order of the structure's list, and are given only where an element's atoms differ by 0.05 e or more.", "A Bader charge is not an oxidation state: in a salt it's usually smaller, and in an alloy it also counts how the atoms share the space.", "Our own script averages the atoms' charges, and gives any maximum of the density on a bond between two like atoms of a non-metal or metalloid to those atoms.", "Electrons between the atoms, as in an electride, count as an atom's unless the density has a maximum there.", "The values leave out spin–orbit coupling."], "values": {"mean_charges_e": {"Pd": -0.22, "Ag": 0.11, "Au": -0.35}, "charges_of_unlike_sites_e": {"Ag1": 0.06, "Ag2": 0.12, "Ag3": 0.13, "Ag4": 0.09, "Ag5": 0.12}, "mean_basin_volumes_Å3": {"Pd": 17.4, "Ag": 16.4, "Au": 19.8}}, "structure": {"cell": {"a": 4.095, "c": 16.343}, "sites": [["Pd", "1a", 0, 0, 0], ["Ag", "1c", 0.5, 0.5, 0], ["Ag", "1d", 0.5, 0.5, 0.5], ["Ag", "2h", 0.5, 0.5, 0.2478], ["Ag", "4i", 0, 0.5, 0.1217], ["Ag", "4i", 0, 0.5, 0.3739], ["Au", "1b", 0, 0, 0.5], ["Au", "2g", 0, 0, 0.2476]], "relaxed_in": "r²SCAN", "starting_structure": "a calculated one from the Alexandria database"}, "ground_state": {"method": "r²SCAN", "program": "our DFT code", "energy_above_hull_meV_per_atom": 2, "magnetic_order": "none"}, "run_times": {"this_property": ["Our DFT code, r²SCAN single point with Bader charges (16 atoms, 768 k-points): 15 s on 16 vCPUs (AMD EPYC)."]}}